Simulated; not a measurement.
{"series": "Ions by the loss of Et from SbEtₙ, in the gas", "what_changes": "the number of Et ligands, n", "about": "These values are gathered from the members' own records, and the series may have further members that aren't given here. A pair of members is compared in the methods that have both. The methods disagree on it if two put it in opposite orders, each by more than any stated margin, and it's otherwise too close to tell if one is within that margin. Signs are counted likewise. A percentage is null where the mean size is within the margin. Agreement between methods doesn't show that they're right.", "quantities": [{"quantity": "the threshold at 0 K of dissociative attachment, with the electron on what is lost, in eV", "methods_and_checks": ["A threshold is the least energy that an electron has to bring for the parts at rest, with no barrier or resonance calculated, and a negative one means that the step gives out energy. Single points in PySCF, in a triple-zeta basis with diffuse functions (quadruple zeta for CCSD(T)), on ωB97X-D3(BJ) structures, with a shared spin–orbit shift and, unless the value is vertical, zero-point energy. A member may never have been made. Each ion has the lowest form that any start reached. Other isomers weren't searched for, and may lie lower. Thresholds of attachment aren't checked against measurements."], "members": [{"member": "e⁻ + SbEt → Sb + C2H5⁻", "ωB97M-V": 2.19, "PBE0-D3(BJ)": 2.32, "r²SCAN-D4": 2.24, "B2GP-PLYP-D3(BJ)": 2.22, "CCSD(T)": 2.06}, {"member": "e⁻ + SbEt2 → SbEt + C2H5⁻", "ωB97M-V": 2.37, "PBE0-D3(BJ)": 2.46, "r²SCAN-D4": 2.35, "B2GP-PLYP-D3(BJ)": 2.4, "CCSD(T)": 2.3}, {"member": "e⁻ + SbEt3 → SbEt2 + C2H5⁻", "ωB97M-V": 2.61, "PBE0-D3(BJ)": 2.68, "r²SCAN-D4": 2.56, "B2GP-PLYP-D3(BJ)": 2.67, "CCSD(T)": 2.6}], "agreement": {"margin": 0.05, "all methods": {"on_each_member's_sign": {"agree": 3, "disagree": 0}, "on_each_pair's_order": {"agree": 3, "disagree": 0}}, "PBE0-D3(BJ) against ωB97M-V": {"on_each_member's_sign": {"agree": 3, "disagree": 0}, "on_each_pair's_order": {"agree": 3, "disagree": 0}, "mean_difference": 0.0967, "mean_absolute_difference_as_percent_of_the_mean_size": 4.0, "mean_absolute_difference_in_changes_between_members_as_percent_of_their_mean_size": 14.3}, "r²SCAN-D4 against ωB97M-V": {"on_each_member's_sign": {"agree": 3, "disagree": 0}, "on_each_pair's_order": {"agree": 3, "disagree": 0}, "mean_difference": -0.00667, "mean_absolute_difference_as_percent_of_the_mean_size": 1.7, "mean_absolute_difference_in_changes_between_members_as_percent_of_their_mean_size": 23.8}, "B2GP-PLYP-D3(BJ) against ωB97M-V": {"on_each_member's_sign": {"agree": 3, "disagree": 0}, "on_each_pair's_order": {"agree": 3, "disagree": 0}, "mean_difference": 0.04, "mean_absolute_difference_as_percent_of_the_mean_size": 1.7, "mean_absolute_difference_in_changes_between_members_as_percent_of_their_mean_size": 7.1}, "CCSD(T) against ωB97M-V": {"on_each_member's_sign": {"agree": 3, "disagree": 0}, "on_each_pair's_order": {"agree": 3, "disagree": 0}, "mean_difference": -0.07, "mean_absolute_difference_as_percent_of_the_mean_size": 2.9, "mean_absolute_difference_in_changes_between_members_as_percent_of_their_mean_size": 28.6}}}, {"quantity": "the threshold at 0 K of dissociative ionisation, in eV", "methods_and_checks": ["A threshold is the least energy that an electron has to bring for the parts at rest, with no barrier or resonance calculated, and a negative one means that the step gives out energy. Single points in PySCF, in a triple-zeta basis with diffuse functions (quadruple zeta for CCSD(T)), on ωB97X-D3(BJ) structures, with a shared spin–orbit shift and, unless the value is vertical, zero-point energy. A member may never have been made. Each ion has the lowest form that any start reached. Other isomers weren't searched for, and may lie lower. The check that follows covers only the members that are marked as within it. On 16 measured thresholds of dissociative ionisation (of halomethanes, three hydrides and three carbonyls), ωB97M-V is off by a mean of 0.25 eV (2.1%), which passes the limit of 3% that was set beforehand, as do its trends."], "members": [{"member": "e⁻ + SbEt → Sb⁺ + C2H5 + 2 e⁻", "note": "One determinant may give only part of the spin–orbit lowering of the free Sb⁺, so thresholds that produce it may be too high.", "ωB97M-V": 10.52, "PBE0-D3(BJ)": 10.67, "r²SCAN-D4": 10.67, "B2GP-PLYP-D3(BJ)": 10.49, "CCSD(T)": 10.54}, {"member": "e⁻ + SbEt2 → SbEt⁺ + C2H5 + 2 e⁻", "ωB97M-V": 9.88, "PBE0-D3(BJ)": 9.91, "r²SCAN-D4": 9.86, "B2GP-PLYP-D3(BJ)": 9.84, "CCSD(T)": 9.93}, {"member": "e⁻ + SbEt3 → SbEt2⁺ + C2H5 + 2 e⁻", "ωB97M-V": 9.6, "PBE0-D3(BJ)": 9.51, "r²SCAN-D4": 9.4, "B2GP-PLYP-D3(BJ)": 9.58, "CCSD(T)": 9.67}], "agreement": {"margin": 0.05, "all methods": {"on_each_member's_sign": {"agree": 3, "disagree": 0}, "on_each_pair's_order": {"agree": 3, "disagree": 0}}, "PBE0-D3(BJ) against ωB97M-V": {"on_each_member's_sign": {"agree": 3, "disagree": 0}, "on_each_pair's_order": {"agree": 3, "disagree": 0}, "mean_difference": 0.03, "mean_absolute_difference_as_percent_of_the_mean_size": 0.9, "mean_absolute_difference_in_changes_between_members_as_percent_of_their_mean_size": 26.1}, "r²SCAN-D4 against ωB97M-V": {"on_each_member's_sign": {"agree": 3, "disagree": 0}, "on_each_pair's_order": {"agree": 3, "disagree": 0}, "mean_difference": -0.0233, "mean_absolute_difference_as_percent_of_the_mean_size": 1.2, "mean_absolute_difference_in_changes_between_members_as_percent_of_their_mean_size": 38.0}, "B2GP-PLYP-D3(BJ) against ωB97M-V": {"on_each_member's_sign": {"agree": 3, "disagree": 0}, "on_each_pair's_order": {"agree": 3, "disagree": 0}, "mean_difference": -0.03, "mean_absolute_difference_as_percent_of_the_mean_size": 0.3, "mean_absolute_difference_in_changes_between_members_as_percent_of_their_mean_size": 2.2}, "CCSD(T) against ωB97M-V": {"on_each_member's_sign": {"agree": 3, "disagree": 0}, "on_each_pair's_order": {"agree": 3, "disagree": 0}, "mean_difference": 0.0467, "mean_absolute_difference_as_percent_of_the_mean_size": 0.5, "mean_absolute_difference_in_changes_between_members_as_percent_of_their_mean_size": 5.4}}}, {"quantity": "the threshold at 0 K of dissociative attachment, with the electron on what remains, in eV", "methods_and_checks": ["A threshold is the least energy that an electron has to bring for the parts at rest, with no barrier or resonance calculated, and a negative one means that the step gives out energy. Single points in PySCF, in a triple-zeta basis with diffuse functions (quadruple zeta for CCSD(T)), on ωB97X-D3(BJ) structures, with a shared spin–orbit shift and, unless the value is vertical, zero-point energy. A member may never have been made. Each ion has the lowest form that any start reached. Other isomers weren't searched for, and may lie lower. Thresholds of attachment aren't checked against measurements."], "members": [{"member": "e⁻ + SbEt → Sb⁻ + C2H5", "ωB97M-V": 0.87, "PBE0-D3(BJ)": 0.88, "r²SCAN-D4": 0.72, "B2GP-PLYP-D3(BJ)": 0.92, "CCSD(T)": 0.85}, {"member": "e⁻ + SbEt2 → SbEt⁻ + C2H5", "ωB97M-V": 1.07, "PBE0-D3(BJ)": 1.06, "r²SCAN-D4": 0.9, "B2GP-PLYP-D3(BJ)": 1.08, "CCSD(T)": 1.03}, {"member": "e⁻ + SbEt3 → SbEt2⁻ + C2H5", "ωB97M-V": 1.39, "PBE0-D3(BJ)": 1.37, "r²SCAN-D4": 1.2, "B2GP-PLYP-D3(BJ)": 1.39, "CCSD(T)": 1.34}], "agreement": {"margin": 0.05, "all methods": {"on_each_member's_sign": {"agree": 3, "disagree": 0}, "on_each_pair's_order": {"agree": 3, "disagree": 0}}, "PBE0-D3(BJ) against ωB97M-V": {"on_each_member's_sign": {"agree": 3, "disagree": 0}, "on_each_pair's_order": {"agree": 3, "disagree": 0}, "mean_difference": -0.00667, "mean_absolute_difference_as_percent_of_the_mean_size": 1.2, "mean_absolute_difference_in_changes_between_members_as_percent_of_their_mean_size": 5.8}, "r²SCAN-D4 against ωB97M-V": {"on_each_member's_sign": {"agree": 3, "disagree": 0}, "on_each_pair's_order": {"agree": 3, "disagree": 0}, "mean_difference": -0.17, "mean_absolute_difference_as_percent_of_the_mean_size": 15.3, "mean_absolute_difference_in_changes_between_members_as_percent_of_their_mean_size": 7.7}, "B2GP-PLYP-D3(BJ) against ωB97M-V": {"on_each_member's_sign": {"agree": 3, "disagree": 0}, "on_each_pair's_order": {"agree": 3, "disagree": 0}, "mean_difference": 0.02, "mean_absolute_difference_as_percent_of_the_mean_size": 1.8, "mean_absolute_difference_in_changes_between_members_as_percent_of_their_mean_size": 9.6}, "CCSD(T) against ωB97M-V": {"on_each_member's_sign": {"agree": 3, "disagree": 0}, "on_each_pair's_order": {"agree": 3, "disagree": 0}, "mean_difference": -0.0367, "mean_absolute_difference_as_percent_of_the_mean_size": 3.3, "mean_absolute_difference_in_changes_between_members_as_percent_of_their_mean_size": 5.8}}}]}